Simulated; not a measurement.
{"material": "amorphous SiO₂/largely crystalline HfO₂ with an oxide layer of 50% Be and 50% Ti", "family": "dipole layers between amorphous silica and largely crystalline hafnia", "design": {"dopant": "Ti", "codopant": "Be", "share": 50}, "added_cations_1e14_per_cm2": {"Be": 3.63, "Ti": 3.63}, "method": "Learned potentials made this structure. NEP89 quenched the two films, and PET-MAD relaxed them, and then, with every mass set to 25 u, melted the middle of the stack at 5000 K, held it at 3200 K for 4.5 ps, cooled it to 1400 K in 9 ps and then to 100 K, and relaxed it. r²SCAN at 500 eV (PAW, Γ point, dipole correction) then relaxed it for up to 12 steps, towards 0.12 eV/Å. Atoms tagged 0 stayed where the potentials put them, and those tagged 2 moved as one body. The undoped stacks' and crystalline oxides' values were calculated beforehand in the DFT code, with the same PAW files. A threshold shift is the vacuum step of a blank, which is the same stack with a layer of HfO₂, less this stack's.", "check_against_measurements": "This method missed its check: for six elements, differences between mean shifts were 0.32 V off, where 0.25 was allowed and predicting no change gives 0.44. That supports a large change's direction, and not its size. The other quantities are unchecked. No measured shift was compared for Be. Measured with Ti alone, in other stacks: about +0.25 V for 1 nm of its oxide (Maeng et al., Applied Physics Letters 96, 082905, 2010).", "limits": "There is no silicon channel, gate metal or fixed charge, and the layer was put at the interface by hand. The potentials have no explicit long-range electrostatics. PET-MAD's energies favour large dipoles more than r²SCAN's do, so it probably exaggerates differences between layers. The slab's free faces can set its gap. The melt's height is fixed by an assumed volume for each oxide, which the added thickness mostly repeats.", "note": "This is one small glass. Its step scatters from glass to glass by 0.6 to 1.2 V, depending on the layer, so only the mean of many is a prediction. A state's shares are as the DFT code divides it among the atoms, and another division would give other shares.", "zero_of_the_shifts": "The blank only adds HfO₂ to HfO₂, which should shift nothing, yet its vacuum step lies 0.26 ± 0.05 V from that of the stack with no layer, for an unknown cause. So the zero of these shifts is unsure by about that much, and those from the blank were mostly more negative than the measured ones.", "threshold_shift_of_all_cells_V": {"mean": 0.081, "standard_error": 0.068, "cells": 128, "mean_from_the_stack_with_no_layer": 0.345}, "r2SCAN": {"vacuum_step_hafnia_less_silica_eV": -2.034, "slab_gap_eV": 2.899, "highest_filled_state_shares": {"O": 0.96, "Si": 0.03, "Hf": 0.0, "Ti": 0.01, "Be": 0.01}, "lowest_empty_state_shares": {"O": 0.2, "Si": 0.0, "Hf": 0.04, "Ti": 0.76, "Be": 0.0}, "threshold_shift_V": 0.695, "largest_force_left_eV_per_angstrom": 0.49, "dopants": {"Be": {"effective_coordination_number": 3.17, "oxygen_bond_angstrom": 1.569, "share_of_its_oxygens_on_Si": 0.55, "share_of_its_oxygens_on_Hf": 0.55}, "Ti": {"effective_coordination_number": 4.87, "oxygen_bond_angstrom": 1.919, "share_of_its_oxygens_on_Si": 0.26, "share_of_its_oxygens_on_Hf": 0.68}}, "Si_O_Si_bridges": 42, "oxygens_on_one_Si": 12, "O_O_bonds": 0}, "structure_from_the_learned_potentials": {"cell_angstrom": [10.5, 10.5, 29.0], "elements": "O Si O O O O Si O O O Si O O O Si O O Si O Si O Si O O O Si O Si Si O Si Si O O O O Si O O O O O Si O O O O O Si Si Si Si O O O O O O O O Si O O Si Si Si O O Si O Si O Hf O O O Hf Hf Hf O O O Hf Hf O O O Hf Hf O O Hf O O O O Hf O O Hf Hf Hf O O O O O O Hf O Hf O O O O O Hf O Hf Hf O Hf O Hf O O O O O O Hf O Hf O O O O O Hf Hf O O O O O Ti Ti O O Ti O Be O Ti O O O Be O Be O O O Be", "tags": "10101111011001011011101010001011110111000010000100101010010000010110110022222221112212211212111112211222112221112121212121212121221122121211121111111111111111111111", "positions_angstrom": [[6.229, 3.089, 13.87], [9.276, 6.598, 9.106], [1.121, 10.273, 10.282], [2.996, 5.014, 5.389], [6.983, 1.652, 11.656], [8.735, 7.006, 13.113], [2.182, 7.421, 12.592], [0.085, 0.046, 12.722], [1.563, 6.036, 7.12], [8.536, 5.958, 10.47], [0.125, 0.622, 11.257], [9.256, 2.443, 7.674], [2.486, 1.594, 9.113], [6.87, 8.644, 14.003], [8.118, 1.306, 7.563], [8.661, 3.192, 10.317], [4.311, 5.019, 12.594], [5.619, 5.34, 8.66], [3.272, 0.296, 11.596], [2.652, 0.259, 10.081], [0.298, 4.856, 11.355], [3.418, 9.474, 7.643], [2.276, 0.651, 14.073], [8.483, 7.932, 8.588], [4.824, 10.371, 13.728], [4.455, 5.193, 6.092], [5.246, 6.572, 5.73], [1.819, 4.564, 6.456], [6.05, 9.844, 14.691], [4.248, 5.209, 7.75], [3.322, 10.266, 13.127], [0.971, 3.612, 10.566], [2.542, 3.324, 13.541], [3.416, 7.123, 11.561], [0.328, 7.123, 9.052], [6.08, 7.049, 12.1], [7.134, 7.159, 13.379], [2.563, 3.861, 10.871], [0.644, 3.569, 8.961], [4.739, 2.2, 7.806], [10.146, 8.079, 6.678], [4.772, 8.794, 7.067], [8.25, 4.501, 11.206], [6.522, 4.073, 8.141], [7.016, 1.912, 6.529], [3.622, 9.763, 9.246], [6.17, 6.789, 8.188], [9.154, 0.584, 10.597], [5.922, 2.996, 7.05], [5.887, 7.631, 6.814], [8.008, 1.68, 10.394], [8.675, 8.676, 7.162], [2.662, 8.799, 13.322], [8.685, 10.321, 7.211], [0.63, 2.185, 11.277], [0.257, 4.085, 6.353], [2.465, 3.141, 6.978], [6.663, 5.958, 14.335], [2.119, 8.528, 7.496], [7.323, 1.287, 8.977], [10.026, 3.853, 7.807], [3.101, 0.407, 6.91], [5.366, 3.873, 5.79], [4.783, 6.229, 11.586], [0.922, 7.451, 7.559], [6.121, 2.894, 12.257], [4.571, 2.586, 11.931], [9.201, 5.213, 8.207], [3.435, 3.699, 12.204], [5.064, 5.581, 10.136], [3.167, 1.871, 7.658], [7.318, 8.254, 6.324], [9.708, 2.471, 22.081], [8.354, 9.475, 23.542], [3.103, 5.971, 23.552], [8.353, 5.971, 23.543], [9.721, 5.97, 22.075], [7.052, 4.219, 23.181], [9.721, 9.472, 22.073], [1.381, 7.804, 17.857], [0.977, 0.73, 18.07], [4.129, 9.488, 19.881], [1.806, 7.721, 23.182], [7.058, 7.722, 23.173], [4.632, 4.273, 18.198], [8.295, 0.735, 21.592], [5.904, 2.473, 23.61], [0.529, 2.779, 17.508], [1.906, 4.733, 15.104], [3.045, 4.214, 21.601], [6.147, 2.792, 16.325], [1.799, 0.723, 23.189], [1.462, 2.704, 15.7], [1.614, 9.467, 19.733], [7.046, 2.771, 19.215], [7.11, 5.826, 19.531], [5.229, 9.477, 18.053], [0.651, 2.471, 23.611], [5.574, 4.219, 21.797], [5.41, 2.32, 18.157], [3.137, 4.291, 19.525], [4.469, 5.972, 22.079], [0.325, 4.219, 21.798], [5.913, 5.976, 23.601], [1.807, 2.824, 19.08], [9.525, 2.461, 19.972], [3.058, 7.724, 21.597], [5.573, 0.725, 21.797], [4.457, 2.473, 22.088], [1.784, 5.908, 19.625], [2.633, 0.781, 19.436], [4.279, 6.054, 19.999], [5.914, 9.47, 23.603], [6.634, 8.116, 18.803], [5.584, 7.723, 21.785], [6.49, 0.48, 18.581], [7.052, 0.724, 23.18], [3.828, 4.955, 15.44], [4.468, 9.473, 22.081], [0.11, 9.365, 18.262], [3.095, 2.474, 23.57], [2.823, 7.767, 19.478], [8.296, 4.212, 21.593], [8.408, 4.168, 19.514], [0.662, 5.975, 23.606], [1.846, 6.254, 13.722], [3.102, 9.474, 23.553], [4.163, 2.418, 19.957], [0.325, 0.726, 21.798], [3.044, 0.735, 21.602], [5.704, 4.642, 15.391], [9.15, 1.973, 17.431], [1.8, 4.218, 23.188], [8.345, 2.473, 23.561], [8.63, 2.578, 14.913], [0.336, 7.722, 21.788], [1.459, 4.86, 17.091], [8.308, 7.724, 21.588], [8.374, 0.907, 19.137], [0.314, 6.07, 18.284], [9.312, 9.555, 19.878], [0.661, 9.469, 23.604], [9.684, 4.379, 17.977], [4.225, 7.614, 18.002], [8.842, 10.153, 17.448], [10.284, 5.977, 12.813], [8.892, 0.842, 15.904], [8.798, 4.413, 12.726], [0.685, 7.45, 12.002], [5.574, 6.261, 18.442], [3.974, 0.756, 17.915], [7.007, 2.23, 14.958], [10.403, 4.808, 14.435], [8.168, 7.469, 19.551], [6.66, 4.211, 11.464], [9.339, 7.554, 18.119], [5.444, 9.414, 16.114], [9.218, 3.804, 14.11], [7.121, 0.578, 15.004], [2.144, 2.119, 14.447], [9.555, 5.97, 20.008], [6.312, 5.776, 16.952], [10.391, 0.181, 15.331], [0.717, 0.119, 14.039]]}, "structure_after_r2SCAN": {"cell_angstrom": [10.5, 10.5, 29.0], "elements": "O Si O O O O Si O O O Si O O O Si O O Si O Si O Si O O O Si O Si Si O Si Si O O O O Si O O O O O Si O O O O O Si Si Si Si O O O O O O O O Si O O Si Si Si O O Si O Si O Hf O O O Hf Hf Hf O O O Hf Hf O O O Hf Hf O O Hf O O O O Hf O O Hf Hf Hf O O O O O O Hf O Hf O O O O O Hf O Hf Hf O Hf O Hf O O O O O O Hf O Hf O O O O O Hf Hf O O O O O Ti Ti O O Ti O Be O Ti O O O Be O Be O O O Be", "tags": "10101111011001011011101010001011110111000010000100101010010000010110110022222221112212211212111112211222112221112121212121212121221122121211121111111111111111111111", "positions_angstrom": [[6.476, 3.222, 13.816], [9.276, 6.598, 9.106], [1.2, 10.343, 10.502], [2.996, 5.014, 5.389], [7.012, 1.71, 11.626], [8.825, 7.128, 12.923], [2.407, 7.669, 12.696], [0.206, 0.34, 12.956], [1.563, 6.036, 7.12], [8.596, 5.99, 10.473], [0.2, 0.769, 11.409], [9.256, 2.443, 7.674], [2.486, 1.594, 9.113], [7.06, 8.796, 13.798], [8.118, 1.306, 7.563], [8.701, 3.216, 10.283], [4.328, 5.205, 12.482], [5.619, 5.34, 8.66], [3.469, 0.488, 11.507], [2.7, 0.297, 10.089], [0.473, 4.999, 11.268], [3.418, 9.474, 7.643], [2.577, 0.938, 14.03], [8.483, 7.932, 8.588], [5.118, 10.606, 13.511], [4.455, 5.193, 6.092], [5.246, 6.572, 5.73], [1.819, 4.564, 6.456], [6.376, 10.095, 14.436], [4.248, 5.209, 7.75], [3.573, 10.549, 13.045], [1.073, 3.696, 10.523], [2.541, 3.557, 13.375], [3.576, 7.43, 11.576], [0.328, 7.123, 9.052], [6.2, 7.177, 11.946], [7.234, 7.284, 13.216], [2.686, 3.898, 10.726], [0.644, 3.569, 8.961], [4.739, 2.2, 7.806], [10.146, 8.079, 6.678], [4.772, 8.794, 7.067], [8.302, 4.528, 11.163], [6.522, 4.073, 8.141], [7.016, 1.912, 6.529], [3.622, 9.763, 9.246], [6.17, 6.789, 8.188], [9.234, 0.663, 10.721], [5.922, 2.996, 7.05], [5.887, 7.631, 6.814], [8.055, 1.701, 10.384], [8.675, 8.676, 7.162], [2.754, 9.159, 13.31], [8.685, 10.321, 7.211], [0.698, 2.325, 11.322], [0.257, 4.085, 6.353], [2.465, 3.141, 6.978], [6.772, 6.101, 14.188], [2.119, 8.528, 7.496], [7.323, 1.287, 8.977], [10.026, 3.853, 7.807], [3.101, 0.407, 6.91], [5.366, 3.873, 5.79], [4.849, 6.404, 11.517], [0.922, 7.451, 7.559], [6.217, 2.984, 12.241], [4.652, 2.723, 11.994], [9.201, 5.213, 8.207], [3.522, 3.862, 12.093], [5.056, 5.643, 10.114], [3.167, 1.871, 7.658], [7.318, 8.254, 6.324], [10.139, 2.9, 21.703], [8.784, 9.903, 23.164], [3.533, 6.399, 23.174], [8.784, 6.399, 23.165], [10.152, 6.398, 21.696], [7.482, 4.647, 22.802], [10.151, 9.9, 21.695], [1.794, 8.124, 17.392], [1.245, 1.133, 17.895], [4.506, 9.895, 19.576], [2.237, 8.149, 22.803], [7.489, 8.15, 22.795], [4.945, 4.482, 17.67], [8.725, 1.163, 21.213], [6.334, 2.901, 23.231], [0.787, 3.132, 17.424], [2.226, 4.974, 14.974], [3.475, 4.642, 21.222], [6.716, 2.96, 16.199], [2.229, 1.151, 22.81], [1.55, 2.94, 15.579], [1.995, 9.8, 19.243], [7.454, 3.154, 18.99], [7.554, 6.333, 19.331], [5.611, 9.908, 17.788], [1.081, 2.9, 23.233], [6.004, 4.647, 21.418], [5.813, 2.641, 17.948], [3.501, 4.682, 19.038], [4.899, 6.4, 21.701], [0.756, 4.647, 21.42], [6.344, 6.405, 23.223], [2.197, 3.127, 18.931], [9.975, 2.926, 19.543], [3.488, 8.152, 21.219], [6.003, 1.154, 21.419], [4.887, 2.901, 21.71], [2.192, 6.353, 19.325], [2.982, 1.152, 19.129], [4.741, 6.379, 19.586], [6.345, 9.898, 23.225], [7.06, 8.53, 18.456], [6.014, 8.151, 21.407], [6.876, 0.827, 18.438], [7.482, 1.152, 22.802], [4.148, 4.772, 15.199], [4.899, 9.901, 21.703], [0.527, 9.741, 17.613], [3.525, 2.902, 23.191], [3.204, 8.169, 19.11], [8.726, 4.64, 21.214], [8.716, 4.634, 19.148], [1.092, 6.403, 23.227], [2.37, 6.65, 13.963], [3.533, 9.902, 23.175], [4.581, 2.864, 19.636], [0.755, 1.154, 21.42], [3.474, 1.163, 21.224], [6.032, 4.773, 15.417], [9.479, 2.235, 17.095], [2.231, 4.647, 22.81], [8.776, 2.901, 23.182], [9.023, 2.703, 14.653], [0.766, 8.15, 21.41], [1.984, 5.069, 17.058], [8.739, 8.152, 21.209], [8.774, 1.279, 18.859], [0.731, 6.459, 17.957], [9.666, 9.865, 19.48], [1.091, 9.897, 23.226], [9.991, 4.827, 17.596], [4.636, 8.06, 17.694], [9.033, 10.459, 17.13], [10.343, 6.118, 12.661], [9.338, 0.997, 15.609], [8.939, 4.501, 12.636], [0.9, 7.566, 12.124], [6.095, 6.843, 18.225], [4.339, 1.133, 17.621], [7.407, 2.412, 14.791], [10.656, 5.082, 14.241], [8.701, 8.018, 19.193], [6.721, 4.294, 11.419], [9.765, 7.959, 17.694], [5.753, 9.772, 15.868], [9.544, 3.967, 13.949], [7.535, 0.748, 14.716], [2.237, 2.385, 14.327], [9.998, 6.446, 19.628], [6.768, 6.119, 16.792], [10.946, -0.041, 15.51], [1.134, 0.122, 14.098]]}, "run_times": ["melt and quench of 2 cells with the learned potential PET-MAD, 64 runs (164 atoms): 2,217 to 6,527 s each on 4 vCPUs (AMD EPYC, Intel Xeon).", "r²SCAN relaxation, 128 runs (164 atoms): 104 to 839 s each on 16 vCPUs (AMD EPYC, Intel Xeon).", "HSE06 single point, 4 runs (164 atoms): 380 to 562 s each on 16 vCPUs (AMD EPYC)."]}